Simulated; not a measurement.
{"formula": "FeRh2Pt8", "space_group": "C2/m", "property": "relaxed structure and formation energy", "method": {"name": "r²SCAN", "program": "dft", "known_error": "On magnetic metals in our tests, it missed measured formation enthalpies by 0.08 eV per atom and volumes by 2% on average. Its competing phases and elements may have used any of our builds. Put on one zero, their energies agreed within 0.13 meV per atom in nine of ten, but about one magnetic run in fifty ended in another state."}, "notes": ["A learned potential took the relaxation's first steps, and DFT finished it. No distortion of lower symmetry was looked for, except any that an order of spins or orbitals brings, so the crystal may be unstable against one.", "The values with spin–orbit coupling rest on a further run, with no atom moved and the spins started along c. All the others leave it out.", "The hull is built from a list of measured and predicted phases of these elements, in the same method. Most of those were relaxed by a learned potential and then loosely by DFT, which in a few left the potential's cell as it was.", "In our tests the cohesive energies of 22 transition metals missed by 0.4 eV per atom on average, and a compound carries its elements' errors in proportion.", "The states at the Fermi level are averaged over about 0.1 eV.", "A label such as Pt1 counts that element's sites, in the structure's order.", "The formation energy is relative to ferromagnetic bcc Fe, fcc Rh and fcc Pt.", "Our list of phases has no other structure of this formula, so none was compared.", "r²SCAN puts the magnetic metals Cr, Fe and Co too low in energy beside many of their compounds, so one that has been made can seem unstable, most of all where that element is among its competing phases. In our tests, the formation energies of CoSb, Co₂P, Zr₂Co, HfCo₂, FeGe, FeSi and Cr₃Si lay about 0.1 to 0.2 eV per atom above measured ones, but those of Pt's alloys with Cr or Fe (CrPt₃, FePt, FePt₃ and Fe₃Pt) lay about as far below.", "The magnetic orders were compared without spin–orbit coupling, which is strong on Rh, and can change which is lowest.", "r²SCAN can give a metal moments that are too large, or that the real one lacks, and can choose the wrong order."], "values": {"formation_energy_eV_per_atom": -0.125, "energy_above_hull_meV_per_atom": 15, "cohesive_energy_eV_per_atom": 5.67, "band_gap_eV": 0.0, "states_at_fermi_level_per_eV_per_atom": 1.02, "unenhanced_sommerfeld_coefficient_mJ_per_K2_per_mol_of_atoms": 2.4, "density_g_per_cm3": 18.55, "volume_Å3_per_atom": 14.83, "magnetic_order": "ferromagnetic", "kind_of_order_is_decided_in_this_method": true, "net_moment_μB_per_formula_unit": 7.46, "formation_energy_with_spin_orbit_eV_per_atom": -0.117, "band_gap_with_spin_orbit_eV": 0.0, "states_at_fermi_level_with_spin_orbit_per_eV_per_atom": 1.06, "dimensions_of_bonding": 3, "is_polar": false, "nearest_neighbours_Å": {"Fe–Pt": 2.7, "Pt–Pt": 2.7, "Rh–Pt": 2.72}, "neighbours": {"Fe": "12 Pt at 2.70 to 2.75 Å [cuboctahedron]", "Rh": "10 Pt at 2.72 to 2.81 Å and 2 Rh at 2.75 Å [cuboctahedron]", "Pt1": "1 Fe at 2.70 Å, 8 Pt at 2.70 to 2.85 Å and 3 Rh (2 at 2.72 and 1 at 2.75 Å) [cuboctahedron]", "Pt2": "1 Fe at 2.73 Å, 8 Pt at 2.74 to 2.84 Å and 3 Rh (1 at 2.78 and 2 at 2.79 Å) [cuboctahedron]", "Pt3": "7 Pt at 2.70 to 2.80 Å, 3 Rh (1 at 2.73 and 2 at 2.81 Å) and 2 Fe at 2.74 Å [cuboctahedron]", "Pt4": "9 Pt at 2.73 to 2.82 Å, 1 Rh at 2.73 Å and 2 Fe at 2.75 Å [cuboctahedron]"}, "shortest_distances_of_other_pairs_Å": {"Fe–Fe": 3.9, "Fe–Rh": 3.95}, "lowest_mixture_of_other_formulas": [{"formula": "FePt8", "space_group": "I4/mmm", "share_of_atoms": 0.636, "formation_energy_eV_per_atom": -0.168, "structure_is_from": "Alexandria"}, {"formula": "Rh3Pt", "space_group": "I4/mmm", "share_of_atoms": 0.242, "formation_energy_eV_per_atom": -0.023, "structure_is_from": "the Materials Project"}, {"formula": "FePt5", "space_group": "Cmmm", "share_of_atoms": 0.121, "formation_energy_eV_per_atom": -0.225, "structure_is_from": "OQMD"}], "energy_above_that_mixture_meV_per_atom": 15}, "structure": {"cell": {"a": 14.056, "b": 3.898, "c": 6.175, "beta": 105.4}, "sites": [["Fe", "2a", 0, 0, 0], ["Rh", "4i", 0.2763, 0, 0.3697], ["Pt", "4i", 0.0921, 0, 0.4435], ["Pt", "4i", 0.1809, 0, 0.9136], ["Pt", "4i", 0.3654, 0, 0.8197], ["Pt", "4i", 0.4544, 0, 0.27]], "relaxed_in": "r²SCAN", "before_relaxation": {"source": "a calculated one from the Alexandria database", "space_group": "C2/m", "cell": {"a": 14.134, "b": 3.933, "c": 6.224, "beta": 105.54}, "sites": [["Fe", "2a", 0, 0, 0], ["Rh", "4i", 0.2761, 0, 0.3696], ["Pt", "4i", 0.0917, 0, 0.4437], ["Pt", "4i", 0.1806, 0, 0.9126], ["Pt", "4i", 0.3655, 0, 0.8207], ["Pt", "4i", 0.4548, 0, 0.2694]]}}, "run_times": {"relaxation_and_ground_state": ["The learned potential PET-OMat, first guess at the structure, which DFT may not use (11 atoms): 12 s on 4 vCPUs (AMD EPYC).", "r²SCAN single point (11 atoms, 72 k-points, spin-polarised): 16 s on 4 vCPUs (AMD EPYC).", "r²SCAN single point, 15 runs: from 10 s (11 atoms, 336 k-points, light settings) to 1.8 min (44 atoms, 140 k-points, spin-polarised) on 16 vCPUs (AMD EPYC), summing to 9.1 min.", "r²SCAN relaxation, 4 runs (spin-polarised): from 24 s (11 atoms, 240 k-points, 4 steps) to 3.0 min (44 atoms, 140 k-points, 4 steps) on 16 vCPUs (AMD EPYC), summing to 4.9 min.", "r²SCAN single point with band energies (11 atoms, 600 k-points, bands at 372 k-points, spin-polarised): 58 s on 16 vCPUs (AMD EPYC).", "r²SCAN single point with density of states (11 atoms, 135 k-points, 1,080-point k-mesh for the density of states, spin-polarised): 20 s on 16 vCPUs (AMD EPYC).", "r²SCAN+SOC single point with density of states (11 atoms, 135 k-points, 1,080-point k-mesh for the density of states): 88 s on 16 vCPUs (AMD EPYC).", "Together these used 4.5 vCPU-hours."]}}